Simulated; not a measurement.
{"formula": "BaMgCuGa", "space_group": "R3m", "property": "Bader charges", "method": {"name": "r²SCAN, with Bader's analysis of the density", "program": "our DFT code", "known_error": "In our tests on over 100 crystals, our DFT code's and VASP's mean charges of an element differed by 0.01 e in the median, and by about 0.3 e at most, in perchlorates, where our DFT code's match a calculation with all the electrons."}, "notes": ["A Bader charge is not an oxidation state: in a salt it's usually smaller, and in an alloy it also counts how the atoms share the space.", "Our own script averages the atoms' charges, and gives any maximum of the density on a bond between two like atoms of a non-metal or metalloid to those atoms."], "caution": "Some of these results are doubtful; see the notes after them.", "values": {"mean_charges_e": null}, "structure": {"cell": {"a": 4.556, "c": 17.717}, "sites": [["Ba", "3a", 0, 0, 0], ["Mg", "3a", 0, 0, 0.4935], ["Cu", "3a", 0, 0, 0.8213], ["Ga", "3a", 0, 0, 0.1959]], "relaxed_in": "r²SCAN", "starting_structure": "a calculated one from the Alexandria database"}, "ground_state": {"method": "r²SCAN", "program": "our DFT code", "energy_above_hull_meV_per_atom": 98, "magnetic_order": "ferromagnetic", "kind_of_order_is_decided_in_this_method": false}, "notes_on_the_results": {"notes": ["A run for this analysis departs from the ground state's: a moment differs by 0.17 μB. So one of the two isn't converged, or they are in different states. For that reason its figures, which follow, don't count as the crystal's values.", "Bader charges, in e, as each element's mean: Ba +1.14, Mg +1.39, Cu −1.19 and Ga −1.34.", "The atoms' regions have mean volumes, in Å³, of: Ba 33.5, Mg 9.4, Cu 28.9 and Ga 34.3.", "The remaining notes are on the crystal's structure and ground state.", "The magnetic order is undecided, since no order with opposed spins was tried. DFT often gives a metal weak moments that the real one lacks, so this one's may not be real."]}, "run_times": {"this_property": ["Our DFT code, r²SCAN single point with Bader charges (4 atoms, 2,646 k-points, spin-polarised): 67 s on 16 vCPUs (AMD EPYC)."]}}